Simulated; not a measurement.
{"formula": "C9H9F3N4O4", "space_group": "P-1", "property": "spin–orbit splittings at the band edges", "method": {"name": "r²SCAN with spin–orbit coupling", "program": "dft", "known_error": "In our tests on 11 semiconductors with no atom heavier than tellurium, r²SCAN's split-off energies were typically 5% under the measured ones (in Carrier and Wei, arXiv:cond-mat/0403409), while its gaps are usually too narrow, and its spin splittings have had only one test against measurement (Sakano et al., arXiv:1205.3005)."}, "notes": ["The bands, and so the gap, were made self-consistent with spin–orbit coupling, with no atom moved.", "The crystal has an inversion, which with time reversal keeps every level twofold, so no band's spins are split.", "Coordinates of k are in the reciprocal axes of the conventional cell.", "The remaining notes are on the crystal's structure and ground state.", "In a crystal of molecules, the gap in r²SCAN+rVV10 was typically 35 to 45% narrower than by G₀W₀ in our tests."], "caution": "The crystal's structure or ground state is in some doubt; see the notes after the results.", "values": {"r²SCAN_gap_without_the_coupling_eV": 3.52, "r²SCAN_gap_with_the_coupling_eV": 3.52, "valence_top_at": "Γ", "conduction_bottom_at": "near k = (−0.46, 0.17, 0.08)", "valence_spin_splitting_meV": 0, "valence_spin_splitting_coefficient_α_eV_Å": 0, "conduction_spin_splitting_meV": 0, "conduction_spin_splitting_coefficient_α_eV_Å": 0}, "structure": {"cell": {"a": 5.11, "b": 8.472, "c": 12.784, "alpha": 91.49, "beta": 95.8, "gamma": 103.24}, "sites": [["C", "2i", -0.0124, 0.1702, 0.2897], ["C", "2i", 0.2002, 0.6663, 0.2148], ["C", "2i", 0.1855, 0.2377, 0.0215], ["C", "2i", 0.2392, 0.4105, 0.2972], ["C", "2i", 0.2564, 0.0257, 0.41], ["C", "2i", 0.3733, 0.6136, 0.5793], ["C", "2i", 0.4125, 0.3537, 0.6614], ["C", "2i", 0.371, 0.3195, 0.3632], ["C", "2i", 0.4164, 0.2201, 0.1054], ["H", "2i", 0.0993, 0.3932, 0.5588], ["H", "2i", 0.0644, 0.5846, 0.1558], ["H", "2i", 0.0855, 0.7313, 0.2605], ["H", "2i", 0.1765, 0.9345, 0.732], ["H", "2i", 0.075, 0.9285, 0.3968], ["H", "2i", 0.2344, 0.6601, 0.8294], ["H", "2i", 0.3072, 0.0577, 0.4936], ["H", "2i", 0.3464, 0.7538, 0.1769], ["H", "2i", 0.423, -0.0119, 0.3776], ["O", "2i", 0.2383, 0.6819, 0.5175], ["O", "2i", 0.3139, 0.2084, 0.6667], ["O", "2i", 0.3945, 0.646, 0.8828], ["O", "2i", 0.4096, 0.0948, 0.1493], ["N", "2i", 0.0015, 0.3175, 0.2515], ["N", "2i", 0.2027, 0.1662, 0.357], ["N", "2i", 0.2823, 0.4505, 0.5993], ["N", "2i", 0.3442, 0.5705, 0.2828], ["F", "2i", -0.0494, 0.1396, 0.0375], ["F", "2i", 0.1519, 0.3899, 0.0215], ["F", "2i", 0.2445, 0.2, 0.925]], "relaxed_in": "r²SCAN+rVV10", "starting_structure": "a measured one from the Crystallography Open Database"}, "ground_state": {"method": "r²SCAN+rVV10", "program": "dft", "energy_above_hull_meV_per_atom": 207, "magnetic_order": "none"}, "notes_on_the_results": {"notes": ["Without the coupling, neither edge is a threefold level that lies clear of the other bands, so no split-off energy is given.", "The remaining notes are on the crystal's structure and ground state.", "The crystal's relaxation moved far from the starting structure.", "Its volume ends 14% smaller and its cell's c ends 14% shorter than in the measured structure from which it began. The calculation leaves out thermal and zero-point expansion."]}, "run_times": {"this_property": ["r²SCAN single point, 2 runs (58 atoms): 9 s (24 k-points) and 14 s (84 k-points) on 16 vCPUs (AMD EPYC).", "r²SCAN single point with band energies, 2 runs (58 atoms, 24 k-points): 16 s (bands at 69 k-points) and 21 s (bands at 81 k-points) on 16 vCPUs (AMD EPYC).", "r²SCAN+SOC single point with band energies (58 atoms, 24 k-points, with a search for the band edges over many further k-points): 21 s on 16 vCPUs (AMD EPYC).", "Together these used 22 vCPU-minutes."]}}